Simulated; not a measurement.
{"formula": "Pb6O(BO3)3F", "space_group": "Pbcm", "property": "refractive index and optical absorption", "method": {"name": "r²SCAN by independent particles, moved to HSE06's gap, without excitons, local fields, phonons or spin–orbit coupling", "program": "dft", "known_error": "In our tests on 54 crystals with direct gaps over 1.2 eV, it missed the refractive index measured below the gap by 3% on average, while Abbe numbers were about a quarter too high, and absorption near the edge was often only half the measured."}, "notes": ["If p, d or f levels of Pb form a band edge, spin–orbit coupling mixes them, which can brighten a weak or forbidden transition, though not one that parity forbids, and can shrink the spread between polarisations.", "The onsets share the error of HSE06's gap. In our tests on ten halides of Tl or Pb, HSE06 without spin–orbit coupling missed the measured gap by 0.3 eV on average, either way.", "In our tests on five halides of Tl or Pb, HSE06's gap with the coupling was 0.4 to 1.0 eV narrower than the measured one.", "The remaining notes are on the crystal's structure and ground state.", "The gap in r²SCAN is typically 20 to 30% too narrow, by our tests.", "With spin–orbit coupling a gap in r²SCAN is usually too narrow, so it needn't be nearer the real one than the gap without."], "caution": "Some of these results are doubtful; see the notes after them.", "structure": {"cell": {"a": 6.888, "b": 17.216, "c": 11.132}, "sites": [["Pb", "4d", 0.0702, 0.0297, 0.25], ["Pb", "4d", 0.4151, 0.4366, 0.25], ["Pb", "8e", 0.0103, 0.1645, 0.5894], ["Pb", "8e", 0.4678, 0.6551, 0.0624], ["B", "4d", 0.3069, 0.2263, 0.25], ["B", "8e", 0.2779, 0.0053, 0.5032], ["O", "4d", 0.085, 0.4107, 0.25], ["O", "4d", 0.4065, 0.1537, 0.25], ["O", "8e", 0.2302, 0.5349, 0.5984], ["O", "8e", 0.2785, 0.0859, 0.5066], ["O", "8e", 0.2716, 0.2421, 0.6402], ["O", "8e", 0.3279, 0.5333, 0.1081], ["F", "4d", 0.1568, 0.7725, 0.25]], "relaxed_in": "r²SCAN", "starting_structure": "a calculated one from the Materials Project"}, "values": {"refractive_index_at_long_wavelengths": 2.05, "electronic_permittivity": 4.21, "refractive_index_at_589_nm": 2.12, "refractive_index_at_589_nm_by_polarisation": {"along a": 2.07, "along b": 2.16, "along c": 2.13}, "birefringence_at_long_wavelengths": 0.071, "birefringence_at_589_nm": 0.084, "abbe_number": 21, "onset_of_direct_absorption_at_1_per_μm_eV": 4.05, "onset_above_band_gap_eV": 0.2, "onset_of_direct_absorption_at_10_per_μm_eV": 4.52, "direct_absorption_at_589_nm_per_μm": 0, "efficiency_of_an_ideal_solar_cell_0.5_μm_thick_by_direct_absorption_percent": 0.1}, "ground_state": {"method": "r²SCAN", "program": "dft", "energy_above_hull_meV_per_atom": 2, "magnetic_order": "none"}, "notes_on_the_results": {"notes": ["Every transition is moved up by 0.55 eV, which makes the least direct gap 3.85 eV, as in HSE06. That is also its band gap.", "The transition across r²SCAN's least direct gap, at Γ, is weak: its Kane energy 2|p|²/m is 0.54 eV, as a mean over polarisations (0.00 along a, 0.00 along b and 1.6 along c). That is summed over the 2 transitions within about 0.03 eV of the lowest. The first transition at that point whose mean Kane energy is 1 eV or more lies 0.39 eV higher.", "Some polarisation reaches 1 per μm at 3.90 eV, and at 4.28 eV all of them do, a spread of 0.38 eV. By axis, it is first reached at 4.28 eV along a, 4.19 eV along b and 3.90 eV along c.", "Up to 11 eV, the mean ε₂, smoothed by 0.1 eV, has a peak of 5.7 at 6.2 eV.", "Spin–orbit coupling, which is left out, narrows the least direct gap by 0.18 eV, and may move the onsets by as much.", "The remaining notes are on the crystal's structure and ground state.", "The ground state's band edges weren't searched for again with spin–orbit coupling, so its gap with that may be too wide."]}, "run_times": {"this_property": ["HSE06 single point with band energies (80 atoms, 4 k-points, bands at 6 k-points): 52 s on 32 vCPUs (AMD EPYC).", "r²SCAN single point with independent-particle optics (80 atoms, 16 k-points, 8-point k-mesh for the optics, 586 bands, k·p interpolation between the k-points): 86 s on 16 vCPUs (AMD EPYC).", "r²SCAN single point with independent-particle optics (80 atoms, 16 k-points, 1 k-point for the optics, 132 empty bands): 51 s on 16 vCPUs (AMD EPYC).", "Together these used 64 vCPU-minutes."]}}